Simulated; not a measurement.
{"formula": "Pt3Sn2Ge2", "space_group": "C2/m", "property": "optical response and colour of a metal", "method": {"name": "r²SCAN", "program": "dft", "known_error": "In our tests on 21 metals, its reflectance near 633 nm missed the measured one by 4 percentage points in the median, but by 19 to 28 in copper, TiN and AuAl₂, and in an earlier test by 38 in VN."}, "notes": ["The spectrum is that of independent particles, without local fields or spin–orbit coupling. The free electrons' damping isn't calculated, but taken as 0.1 eV. The transitions between bands are smeared by 0.1 eV, and their lifetimes, which would smooth peaks and dips, are left out.", "A reflectance is a flat surface's at normal incidence, and the colour is that of its mirror reflection in daylight. They and ε are means over polarisations. The film is free-standing and has that mean ε, and the sunlight is AM1.5G. The sphere is far smaller than the wavelength, and a value for a range is a mean over photon energy.", "The lowest plasmon is taken as the first energy at which ε₁ rises through zero with an ε₂ under 2, or under 5 if that zero is sharp. The strongest peak of energy loss can lie far higher. Over 8 eV ε₁ often grazes zero, so the plasmon can be many eV wide, and another zero could have counted. Its energy hasn't been tested against measurement."], "structure": {"cell": {"a": 13.795, "b": 3.747, "c": 5.804, "beta": 112.52}, "sites": [["Pt", "2a", 0, 0, 0], ["Pt", "4i", 0.2352, 0, 0.7952], ["Sn", "4i", 0.4241, 0, 0.2329], ["Ge", "4i", 0.1761, 0, 0.3335]], "relaxed_in": "r²SCAN", "starting_structure": "a calculated one from the Alexandria database"}, "values": {"unscreened_plasma_energy_of_free_electrons_eV": 5.37, "least_unscreened_plasma_energy_over_polarisations_eV": 4.53, "polarisation_of_plasmon_and_onset": "in the direction in which the crystal conducts best", "lowest_plasmon_eV": 15.86, "interband_onset_eV": null, "reflectance_percent": {"450 nm": 61, "550 nm": 61, "633 nm": 64, "650 nm": 65}, "permittivity_at_633_nm": {"ε1": -9.4, "ε2": 23}, "interband_ε2": {"0.5 eV": 75, "0.75 eV": 48, "1 eV": 43, "1.25 eV": 39, "1.5 eV": 33, "2 eV": 22, "3 eV": 12, "5 eV": 7.9}, "plasmonic_quality_−ε1/ε2_at_633_nm": 0.4, "colour_CIELAB": {"L*": 83, "a*": 2, "b*": 1, "C*": 2}, "sunlight_absorbed_by_an_opaque_piece_percent": 34, "daylight_through_a_10_nm_film_percent": 21, "width_of_hyperbolic_range_eV": 0.0, "absorption_of_a_small_sphere_in_water_um2_per_um3": {"400 to 700 nm": 14, "700 to 1350 nm": 4.0}, "mean_interband_ε2_from_800_to_2500_nm": 44}, "ground_state": {"method": "r²SCAN", "program": "dft", "energy_above_hull_meV_per_atom": 91, "magnetic_order": "none"}, "notes_on_the_results": {"notes": ["The free electrons' plasma energy is 5.37 eV (6.0 along b, 5.5 along a and 4.5 perpendicular to the ab plane). The plasmon is given for light polarised in the direction in which the crystal conducts best. With the transitions between bands, the lowest plasmon lies at 15.86 eV, where that polarisation's ε₁ rises through zero and ε₂, with the free electrons' part, is 1.3.", "For light polarised in the direction in which the crystal conducts best, the ε₂ of the transitions between bands is already over 1 at 0.3 eV, the lowest energy that is looked at, so no onset is given. A clear window, in which it stays under 1 just above the plasmon, is looked for only where the plasmon lies under 5 eV.", "At 633 nm, by axis, ε is −18 + 23i perpendicular to the bc plane, −7.4 + 26i along b and −2.6 + 21i along c. Depending on the polarisation, the reflectance runs from 57 to 73%, a contrast of 16 points.", "The absorption of a small sphere of it in water has no strong, clear peak between 0.5 and 5 eV, but rises to 67 μm² per μm³ by 5 eV. The sphere's plasmon needs ε₁ near −3.5 and a small ε₂.", "From 2.24 eV to 2.53 eV, ε₁ is negative for one polarisation and positive for another. But to count as hyperbolic it has to be larger in size than ε₂ in both, and no such range is 0.05 eV wide. Within that stretch it comes nearest at 2.44 eV, where ε is −11 + 17i nearly perpendicular to the bc plane and 0.78 + 19i at 5° from c."]}, "run_times": {"this_property": ["r²SCAN single point with independent-particle optics (7 atoms, 450 k-points, 113 bands, k·p interpolation between the k-points): 2.4 min on 4 vCPUs (Intel Xeon)."]}}